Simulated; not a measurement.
{"formula": "NbPd6Ag", "space_group": "P4/mmm", "property": "optical response and colour of a metal", "method": {"name": "r²SCAN", "program": "dft", "known_error": "In our tests on 21 metals, its reflectance near 633 nm missed the measured one by 4 percentage points in the median, but by 19 to 28 in copper, TiN and AuAl₂, and in an earlier test by 38 in VN."}, "notes": ["The spectrum is that of independent particles, without local fields or spin–orbit coupling. The free electrons' damping isn't calculated, but taken as 0.1 eV. The transitions between bands are smeared by 0.1 eV, and their lifetimes, which would smooth peaks and dips, are left out.", "A reflectance is a flat surface's at normal incidence, and the colour is that of its mirror reflection in daylight. They and ε are means over polarisations. The film is free-standing and has that mean ε, and the sunlight is AM1.5G. The sphere is far smaller than the wavelength, and a value for a range is a mean over photon energy. The dip is the lowest clear local minimum from 390 to 750 nm, and its place is only rough.", "The lowest plasmon is taken as the first energy at which ε₁ rises through zero with an ε₂ under 2, or under 5 if that zero is sharp. The strongest peak of energy loss can lie far higher. Over 8 eV ε₁ often grazes zero, so the plasmon can be many eV wide, and another zero could have counted. Its energy hasn't been tested against measurement."], "values": {"unscreened_plasma_energy_of_free_electrons_eV": 4.38, "least_unscreened_plasma_energy_over_polarisations_eV": 3.11, "polarisation_of_plasmon_and_onset": "across c", "lowest_plasmon_eV": 8.49, "interband_onset_eV": null, "reflectance_percent": {"450 nm": 63, "550 nm": 66, "633 nm": 66, "650 nm": 67}, "permittivity_at_633_nm": {"ε1": -3.1, "ε2": 42}, "dip_in_reflectance": {"wavelength_nm": 420, "reflectance_percent": 62}, "interband_ε2": {"0.5 eV": 21, "0.75 eV": 21, "1 eV": 26, "1.25 eV": 29, "1.5 eV": 39, "2 eV": 40, "3 eV": 20, "5 eV": 6.5}, "plasmonic_quality_−ε1/ε2_at_633_nm": 0.07, "colour_CIELAB": {"L*": 85, "a*": -1, "b*": 2, "C*": 3}, "sunlight_absorbed_by_an_opaque_piece_percent": 38, "daylight_through_a_10_nm_film_percent": 11, "width_of_hyperbolic_range_eV": 0.0, "absorption_of_a_small_sphere_in_water_um2_per_um3": {"400 to 700 nm": 9.6, "700 to 1350 nm": 2.7}, "mean_interband_ε2_from_800_to_2500_nm": 27}, "structure": {"cell": {"a": 3.95, "c": 7.887}, "sites": [["Nb", "1a", 0, 0, 0], ["Pd", "1c", 0.5, 0.5, 0], ["Pd", "1d", 0.5, 0.5, 0.5], ["Pd", "4i", 0, 0.5, 0.24], ["Ag", "1b", 0, 0, 0.5]], "relaxed_in": "r²SCAN", "starting_structure": "a calculated one from the Alexandria database"}, "ground_state": {"method": "r²SCAN", "program": "dft", "energy_above_hull_meV_per_atom": 0, "magnetic_order": "none"}, "notes_on_the_results": {"notes": ["The free electrons' plasma energy is 4.38 eV (4.9 across c and 3.1 along c). The plasmon is given for light polarised across c, where the crystal conducts best. That polarisation's ε₁ first rises through zero at 0.81 eV, but with an ε₂ of 16 that is too damped to count as a plasmon. The lowest zero that is sharp, or has little loss, is the plasmon at 8.49 eV.", "Up to 8 eV, the mean ε₂ of the transitions between bands has a local peak of 52 at 1.8 eV. For light polarised across c, the ε₂ of the transitions between bands is already over 1 at 0.3 eV, the lowest energy that is looked at, so no onset is given. A clear window, in which it stays under 1 just above the plasmon, is looked for only where the plasmon lies under 5 eV.", "The absorption of a small sphere of it in water has no strong, clear peak between 0.5 and 5 eV, but rises to 82 μm² per μm³ by 5 eV. The sphere's plasmon needs ε₁ near −3.5 and a small ε₂.", "From 0.43 eV to 0.81 eV, ε₁ is negative for one polarisation and positive for another. But to count as hyperbolic it has to be larger in size than ε₂ in both, and no such range is 0.05 eV wide. Within that stretch it comes nearest at 0.58 eV, where ε is −44 + 24i across c and 24 + 44i along c."]}, "run_times": {"this_property": ["r²SCAN single point with independent-particle optics (8 atoms, 486 k-points, 144 bands, k·p interpolation between the k-points): 1.8 min on 4 vCPUs (AMD EPYC)."]}}